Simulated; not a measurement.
{"formula": "TmZn2", "space_group": "Imma", "property": "Bader charges", "method": {"name": "r²SCAN, with Bader's analysis of the density", "program": "our DFT code", "known_error": "In our tests on ten compounds of lanthanides with 4f in the core, our DFT code's charge on the lanthanide was 0.03 to 0.08 e higher than VASP's, and no other element's differed by more."}, "notes": ["A Bader charge is not an oxidation state: in a salt it's usually smaller, and in an alloy it also counts how the atoms share the space.", "Our own script averages the atoms' charges, and gives any maximum of the density on a bond between two like atoms of a non-metal or metalloid to those atoms.", "Electrons between the atoms, as in an electride, count as an atom's unless the density has a maximum there.", "The remaining notes are on the crystal's structure and ground state.", "Tm is calculated as trivalent, with its 4f electrons held in the core, so their moment and levels are left out. Its PAW file is pslibrary's, regenerated with an added f projector that was set by agreement with VASP."], "caution": "The crystal's structure or ground state is in some doubt; see the notes after the results.", "values": {"mean_charges_e": {"Tm": 1.54, "Zn": -0.77}, "mean_basin_volumes_Å3": {"Tm": 16.6, "Zn": 20.0}}, "structure": {"cell": {"a": 4.375, "b": 6.907, "c": 7.481}, "sites": [["Tm", "4e", 0, 0.25, 0.0269], ["Zn", "8h", 0, 0.0403, 0.666]], "relaxed_in": "r²SCAN", "starting_structure": "a measured one from the Crystallography Open Database"}, "ground_state": {"method": "r²SCAN", "program": "our DFT code", "energy_above_hull_meV_per_atom": 0, "magnetic_order_without_4f_moments": "none"}, "notes_on_the_results": {"notes": ["The remaining notes are on the crystal's structure and ground state.", "Learned potentials relaxed some other structures of this formula and put them higher, and DFT didn't calculate them, so one may still be lower."]}, "run_times": {"this_property": ["Our DFT code, r²SCAN single point with Bader charges (6 atoms, 768 k-points): 25 s on 4 vCPUs (AMD EPYC)."]}}